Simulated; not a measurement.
{"series": "Crystals in Pm-3m with 1 In and 3 X in the primitive cell: Hall coefficients", "what_changes": "the element X, and at times its site or the structure's type", "about": "These values are gathered from the members' own records, and the series may have further members that aren't given here. A pair of members is compared in the methods that have both. The methods disagree on it if two put it in opposite orders, each by more than any stated margin, and it's otherwise too close to tell if one is within that margin. Signs are counted likewise. A percentage is null where the mean size is within the margin. Agreement between methods doesn't show that they're right.", "quantities": [{"quantity": "the mean weak-field Hall coefficient at 295 K, for equal mean free paths, in 1e-10 m³/C", "methods_and_checks": ["Plane-wave PAW DFT, on perfect crystals at zero pressure, some of which may really be disordered, or stable only at another pressure or temperature. The main method is r²SCAN. Every method takes the main one's 0 K lattice. The transport is semiclassical, and the scattering isn't calculated: all states are assumed to have equal paths. The mean is a third of the Hall tensor's trace, and is negative for electrons. Our Hall coefficients missed their lab check, which was fixed beforehand for equal paths. In 15 nonmagnetic compounds at room temperature, two of them silicides and none an aluminide, the main method's differed from the measured ones by a median 59%, with one sign wrong, and 5 of 14 elements' signs were wrong too. For equal times the compounds' differed by 57%, with no sign wrong. With the phonons' own scattering they differed by 39%, with no sign wrong, in the 14 that gave a value. Most of the measurements are of films or were read off figures, and three doubtful ones were left out. Other studies of three of our worst misses, which we looked for only afterwards, differ from those used by up to tenfold and lie nearer to ours, so these figures may overstate our errors up to twofold."], "members": [{"member": "Mg3In (Pm-3m)", "note": "The mean Hall coefficient's sign depends on the scattering: r²SCAN's for equal paths is the opposite of that for the phonons' own scattering in RPBE, and so may be wrong. In r²SCAN its bands' parts of the mean Hall coefficient for equal paths nearly cancel, so unequal scattering could change even its sign.", "r²SCAN": 0.149, "PBEsol": -0.038, "LAK": 0.165, "HSE06": 0.082, "r²SCAN with spin–orbit coupling": 0.03}, {"member": "Zr3In (Pm-3m)", "note": "In HSE06 the program warned of a possible lower state, with a gap or unpaired spins, though true metals can get that warning too. None was searched for.", "r²SCAN": 3.67, "PBEsol": 2.9, "LAK": 3.69, "HSE06": 4.11, "r²SCAN with spin–orbit coupling": 3.68}, {"member": "Pd3In (Pm-3m)", "note": "In HSE06 the program warned of a possible lower state, with a gap or unpaired spins, though true metals can get that warning too. None was searched for. The mean Hall coefficient's sign depends on the scattering: r²SCAN's for equal paths is the opposite of that for equal times and the phonons' own scattering in r²SCAN and RPBE, and so may be wrong.", "r²SCAN": 0.699, "PBEsol": 0.915, "LAK": 0.414, "HSE06": 0.104, "r²SCAN with spin–orbit coupling": 0.616}, {"member": "Ag3In (Pm-3m)", "note": "In HSE06 the program warned of a possible lower state, with a gap or unpaired spins, though true metals can get that warning too. None was searched for. In r²SCAN its bands' parts of the mean Hall coefficient for equal paths nearly cancel, so unequal scattering could change even its sign.", "r²SCAN": -0.015, "PBEsol": 0.018, "LAK": -0.053, "HSE06": -0.027, "r²SCAN with spin–orbit coupling": -0.041}, {"member": "Cd3In (Pm-3m)", "note": "Its lattice has imaginary harmonic phonons at 295 K in r²SCAN, of up to 0.34i meV. Whether the real crystal keeps this structure wasn't calculated. In r²SCAN its bands' parts of the mean Hall coefficient for equal paths nearly cancel, so unequal scattering could change even its sign.", "r²SCAN": -0.209, "PBEsol": -0.254, "LAK": -0.195, "HSE06": -0.233, "r²SCAN with spin–orbit coupling": -0.205}, {"member": "Pt3In (Pm-3m)", "note": "In HSE06 the program warned of a possible lower state, with a gap or unpaired spins, though true metals can get that warning too. None was searched for.", "r²SCAN": 2.48, "PBEsol": 2.33, "LAK": 2.65, "HSE06": 2.86, "r²SCAN with spin–orbit coupling": 3.0}], "agreement": {"margin": 0.05, "all methods": {"on_each_member's_sign": {"agree": 4, "disagree": 0, "too_close_to_tell": 2}, "on_each_pair's_order": {"agree": 13, "disagree": 1, "too_close_to_tell": 1}}, "PBEsol against r²SCAN": {"on_each_member's_sign": {"agree": 4, "disagree": 0, "too_close_to_tell": 2}, "on_each_pair's_order": {"agree": 14, "disagree": 1}, "mean_difference": -0.15, "mean_absolute_difference_as_percent_of_the_mean_size": 19.4, "mean_absolute_difference_in_changes_between_members_as_percent_of_their_mean_size": 20.8}, "LAK against r²SCAN": {"on_each_member's_sign": {"agree": 5, "disagree": 0, "too_close_to_tell": 1}, "on_each_pair's_order": {"agree": 15, "disagree": 0}, "mean_difference": -0.0172, "mean_absolute_difference_as_percent_of_the_mean_size": 7.5, "mean_absolute_difference_in_changes_between_members_as_percent_of_their_mean_size": 8.9}, "HSE06 against r²SCAN": {"on_each_member's_sign": {"agree": 5, "disagree": 0, "too_close_to_tell": 1}, "on_each_pair's_order": {"agree": 14, "disagree": 0, "too_close_to_tell": 1}, "mean_difference": 0.0203, "mean_absolute_difference_as_percent_of_the_mean_size": 21.0, "mean_absolute_difference_in_changes_between_members_as_percent_of_their_mean_size": 23.8}, "r²SCAN with spin–orbit coupling against r²SCAN": {"on_each_member's_sign": {"agree": 4, "disagree": 0, "too_close_to_tell": 2}, "on_each_pair's_order": {"agree": 15, "disagree": 0}, "mean_difference": 0.051, "mean_absolute_difference_as_percent_of_the_mean_size": 10.6, "mean_absolute_difference_in_changes_between_members_as_percent_of_their_mean_size": 12.8}}}, {"quantity": "the mean weak-field Hall coefficient at 295 K, for equal relaxation times, in 1e-10 m³/C", "methods_and_checks": ["Plane-wave PAW DFT, on perfect crystals at zero pressure, some of which may really be disordered, or stable only at another pressure or temperature. The main method is r²SCAN. Every method takes the main one's 0 K lattice. The transport is semiclassical, and the scattering isn't calculated: all states are assumed to have equal times. The mean is a third of the Hall tensor's trace, and is negative for electrons. Our Hall coefficients missed their lab check, which was fixed beforehand for equal paths. In 15 nonmagnetic compounds at room temperature, two of them silicides and none an aluminide, the main method's differed from the measured ones by a median 59%, with one sign wrong, and 5 of 14 elements' signs were wrong too. For equal times the compounds' differed by 57%, with no sign wrong. With the phonons' own scattering they differed by 39%, with no sign wrong, in the 14 that gave a value. Most of the measurements are of films or were read off figures, and three doubtful ones were left out. Other studies of three of our worst misses, which we looked for only afterwards, differ from those used by up to tenfold and lie nearer to ours, so these figures may overstate our errors up to twofold."], "members": [{"member": "Mg3In (Pm-3m)", "note": "The mean Hall coefficient's sign depends on the scattering: r²SCAN's for equal paths is the opposite of that for the phonons' own scattering in RPBE, and so may be wrong. In r²SCAN its bands' parts of the mean Hall coefficient for equal paths nearly cancel, so unequal scattering could change even its sign.", "r²SCAN": 0.392, "PBEsol": 0.037, "LAK": 0.43, "HSE06": 0.181, "r²SCAN with spin–orbit coupling": 0.046}, {"member": "Zr3In (Pm-3m)", "note": "In HSE06 the program warned of a possible lower state, with a gap or unpaired spins, though true metals can get that warning too. None was searched for.", "r²SCAN": 2.87, "PBEsol": 1.91, "LAK": 3.12, "HSE06": 3.73, "r²SCAN with spin–orbit coupling": 2.91}, {"member": "Pd3In (Pm-3m)", "note": "In HSE06 the program warned of a possible lower state, with a gap or unpaired spins, though true metals can get that warning too. None was searched for. The mean Hall coefficient's sign depends on the scattering: r²SCAN's for equal paths is the opposite of that for equal times and the phonons' own scattering in r²SCAN and RPBE, and so may be wrong.", "r²SCAN": -1.03, "PBEsol": -0.492, "LAK": -1.68, "HSE06": -1.99, "r²SCAN with spin–orbit coupling": -0.78}, {"member": "Ag3In (Pm-3m)", "note": "In HSE06 the program warned of a possible lower state, with a gap or unpaired spins, though true metals can get that warning too. None was searched for. In r²SCAN its bands' parts of the mean Hall coefficient for equal paths nearly cancel, so unequal scattering could change even its sign.", "r²SCAN": -0.222, "PBEsol": -0.157, "LAK": -0.269, "HSE06": -0.208, "r²SCAN with spin–orbit coupling": -0.21}, {"member": "Cd3In (Pm-3m)", "note": "Its lattice has imaginary harmonic phonons at 295 K in r²SCAN, of up to 0.34i meV. Whether the real crystal keeps this structure wasn't calculated. In r²SCAN its bands' parts of the mean Hall coefficient for equal paths nearly cancel, so unequal scattering could change even its sign.", "r²SCAN": -0.644, "PBEsol": -0.685, "LAK": -0.62, "HSE06": -0.662, "r²SCAN with spin–orbit coupling": -0.73}, {"member": "Pt3In (Pm-3m)", "note": "In HSE06 the program warned of a possible lower state, with a gap or unpaired spins, though true metals can get that warning too. None was searched for.", "r²SCAN": 2.63, "PBEsol": 2.56, "LAK": 2.68, "HSE06": 2.67, "r²SCAN with spin–orbit coupling": 2.69}], "agreement": {"margin": 0.05, "all methods": {"on_each_member's_sign": {"agree": 5, "disagree": 0, "too_close_to_tell": 1}, "on_each_pair's_order": {"agree": 13, "disagree": 2}}, "PBEsol against r²SCAN": {"on_each_member's_sign": {"agree": 5, "disagree": 0, "too_close_to_tell": 1}, "on_each_pair's_order": {"agree": 13, "disagree": 2}, "mean_difference": -0.137, "mean_absolute_difference_as_percent_of_the_mean_size": 26.1, "mean_absolute_difference_in_changes_between_members_as_percent_of_their_mean_size": 29.3}, "LAK against r²SCAN": {"on_each_member's_sign": {"agree": 6, "disagree": 0}, "on_each_pair's_order": {"agree": 15, "disagree": 0}, "mean_difference": -0.0558, "mean_absolute_difference_as_percent_of_the_mean_size": 13.6, "mean_absolute_difference_in_changes_between_members_as_percent_of_their_mean_size": 16.1}, "HSE06 against r²SCAN": {"on_each_member's_sign": {"agree": 6, "disagree": 0}, "on_each_pair's_order": {"agree": 15, "disagree": 0}, "mean_difference": -0.0458, "mean_absolute_difference_as_percent_of_the_mean_size": 27.0, "mean_absolute_difference_in_changes_between_members_as_percent_of_their_mean_size": 33.0}, "r²SCAN with spin–orbit coupling against r²SCAN": {"on_each_member's_sign": {"agree": 5, "disagree": 0, "too_close_to_tell": 1}, "on_each_pair's_order": {"agree": 14, "disagree": 0, "too_close_to_tell": 1}, "mean_difference": -0.0117, "mean_absolute_difference_as_percent_of_the_mean_size": 10.2, "mean_absolute_difference_in_changes_between_members_as_percent_of_their_mean_size": 11.5}}}, {"quantity": "the mean weak-field Hall coefficient at 295 K, for the phonons' own scattering, in 1e-10 m³/C", "methods_and_checks": ["Plane-wave PAW DFT, on perfect crystals at zero pressure, some of which may really be disordered, or stable only at another pressure or temperature. The main method is r²SCAN. The linearised Boltzmann equation was solved at 295 K, at each functional's own 0 K lattice and without spin–orbit coupling, with harmonic phonons and their couplings from density-functional perturbation theory. It leaves out thermal expansion, anharmonicity, defects and all other scattering. The mean is a third of the Hall tensor's trace, and is negative for electrons. Our Hall coefficients missed their lab check, which was fixed beforehand for equal paths. In 15 nonmagnetic compounds at room temperature, two of them silicides and none an aluminide, the main method's differed from the measured ones by a median 59%, with one sign wrong, and 5 of 14 elements' signs were wrong too. For equal times the compounds' differed by 57%, with no sign wrong. With the phonons' own scattering they differed by 39%, with no sign wrong, in the 14 that gave a value. Most of the measurements are of films or were read off figures, and three doubtful ones were left out. Other studies of three of our worst misses, which we looked for only afterwards, differ from those used by up to tenfold and lie nearer to ours, so these figures may overstate our errors up to twofold."], "members": [{"member": "Mg3In (Pm-3m)", "note": "In PBEsol and RPBE the program puts the Hall tensor's numerical error at over 5%. With the phonons' scattering, the methods disagree on the mean Hall coefficient's sign.", "r²SCAN": 0.387, "PBEsol": 0.021, "RPBE": -0.147}, {"member": "Zr3In (Pm-3m)", "note": "In HSE06 the program warned of a possible lower state, with a gap or unpaired spins, though true metals can get that warning too. None was searched for.", "r²SCAN": 2.67, "PBEsol": 1.25, "RPBE": 1.71}, {"member": "Pd3In (Pm-3m)", "note": "In HSE06 the program warned of a possible lower state, with a gap or unpaired spins, though true metals can get that warning too. None was searched for. In PBEsol the program puts the Hall tensor's numerical error at over 5%.", "r²SCAN": -0.623, "PBEsol": 0.001, "RPBE": -0.44}, {"member": "Ag3In (Pm-3m)", "note": "In HSE06 the program warned of a possible lower state, with a gap or unpaired spins, though true metals can get that warning too. None was searched for. In PBEsol the program puts the Hall tensor's numerical error at over 5%.", "r²SCAN": -0.25, "PBEsol": -0.099, "RPBE": -0.418}, {"member": "Cd3In (Pm-3m)", "note": "Its lattice has imaginary harmonic phonons at 295 K in r²SCAN, of up to 0.34i meV. Whether the real crystal keeps this structure wasn't calculated. In PBEsol the program puts the Hall tensor's numerical error at over 5%. There's no value in r²SCAN.", "PBEsol": -0.073, "RPBE": -0.936}, {"member": "Pt3In (Pm-3m)", "note": "In HSE06 the program warned of a possible lower state, with a gap or unpaired spins, though true metals can get that warning too. None was searched for.", "r²SCAN": 3.72, "PBEsol": 3.49, "RPBE": 3.81}], "agreement": {"margin": 0.05, "all methods": {"on_each_member's_sign": {"agree": 4, "disagree": 1, "too_close_to_tell": 1}, "on_each_pair's_order": {"agree": 12, "disagree": 1, "too_close_to_tell": 2}}, "RPBE against PBEsol": {"on_each_member's_sign": {"agree": 4, "disagree": 0, "too_close_to_tell": 2}, "on_each_pair's_order": {"agree": 12, "disagree": 0, "too_close_to_tell": 3}, "mean_difference": -0.169, "mean_absolute_difference_as_percent_of_the_mean_size": 52.1, "mean_absolute_difference_in_changes_between_members_as_percent_of_their_mean_size": 41.3}, "r²SCAN against PBEsol": {"on_each_member's_sign": {"agree": 3, "disagree": 0, "too_close_to_tell": 2}, "on_each_pair's_order": {"agree": 8, "disagree": 1, "too_close_to_tell": 1}, "mean_difference": 0.248, "mean_absolute_difference_as_percent_of_the_mean_size": 57.4, "mean_absolute_difference_in_changes_between_members_as_percent_of_their_mean_size": 54.6}}}, {"quantity": "the transverse magnetoresistance at 295 K, in 10 T and for a path of 10 nm, in %", "methods_and_checks": ["Plane-wave PAW DFT, on perfect crystals at zero pressure, some of which may really be disordered, or stable only at another pressure or temperature. The main method is r²SCAN. Every method takes the main one's 0 K lattice. The transport is semiclassical, and the scattering isn't calculated: all states are assumed to have equal paths. It's a mean over three axes at right angles, and has no lab check."], "members": [{"member": "Mg3In (Pm-3m)", "r²SCAN": 2.4, "PBEsol": 2.4, "LAK": 2.4, "HSE06": 2.4, "r²SCAN with spin–orbit coupling": 2.2}, {"member": "Zr3In (Pm-3m)", "note": "In HSE06 the program warned of a possible lower state, with a gap or unpaired spins, though true metals can get that warning too. None was searched for.", "r²SCAN": 1.6, "PBEsol": 1.6, "LAK": 1.5, "HSE06": 1.6, "r²SCAN with spin–orbit coupling": 1.5}, {"member": "Pd3In (Pm-3m)", "note": "In HSE06 the program warned of a possible lower state, with a gap or unpaired spins, though true metals can get that warning too. None was searched for.", "r²SCAN": 1.4, "PBEsol": 1.5, "LAK": 1.2, "HSE06": 1.1, "r²SCAN with spin–orbit coupling": 1.1}, {"member": "Ag3In (Pm-3m)", "note": "In HSE06 the program warned of a possible lower state, with a gap or unpaired spins, though true metals can get that warning too. None was searched for.", "r²SCAN": 1.5, "PBEsol": 1.5, "LAK": 1.6, "HSE06": 1.6, "r²SCAN with spin–orbit coupling": 1.4}, {"member": "Cd3In (Pm-3m)", "note": "Its lattice has imaginary harmonic phonons at 295 K in r²SCAN, of up to 0.34i meV. Whether the real crystal keeps this structure wasn't calculated.", "r²SCAN": 2.4, "PBEsol": 2.4, "LAK": 2.6, "HSE06": 2.4, "r²SCAN with spin–orbit coupling": 2.4}, {"member": "Pt3In (Pm-3m)", "note": "In HSE06 the program warned of a possible lower state, with a gap or unpaired spins, though true metals can get that warning too. None was searched for.", "r²SCAN": 0.67, "PBEsol": 0.66, "LAK": 0.75, "HSE06": 0.74, "r²SCAN with spin–orbit coupling": 0.64}], "agreement": {"margin": 0.01, "all methods": {"on_each_member's_sign": {"agree": 6, "disagree": 0}, "on_each_pair's_order": {"agree": 12, "disagree": 1, "too_close_to_tell": 2}}, "PBEsol against r²SCAN": {"on_each_member's_sign": {"agree": 6, "disagree": 0}, "on_each_pair's_order": {"agree": 13, "disagree": 0, "too_close_to_tell": 2}, "mean_difference": 0.015, "mean_absolute_difference_as_percent_of_the_mean_size": 1.1, "mean_absolute_difference_in_changes_between_members_as_percent_of_their_mean_size": 4.7}, "LAK against r²SCAN": {"on_each_member's_sign": {"agree": 6, "disagree": 0}, "on_each_pair's_order": {"agree": 13, "disagree": 1, "too_close_to_tell": 1}, "mean_difference": 0.0133, "mean_absolute_difference_as_percent_of_the_mean_size": 6.8, "mean_absolute_difference_in_changes_between_members_as_percent_of_their_mean_size": 22.8}, "HSE06 against r²SCAN": {"on_each_member's_sign": {"agree": 6, "disagree": 0}, "on_each_pair's_order": {"agree": 13, "disagree": 0, "too_close_to_tell": 2}, "mean_difference": -0.0217, "mean_absolute_difference_as_percent_of_the_mean_size": 4.7, "mean_absolute_difference_in_changes_between_members_as_percent_of_their_mean_size": 18.8}, "r²SCAN with spin–orbit coupling against r²SCAN": {"on_each_member's_sign": {"agree": 6, "disagree": 0}, "on_each_pair's_order": {"agree": 14, "disagree": 0, "too_close_to_tell": 1}, "mean_difference": -0.122, "mean_absolute_difference_as_percent_of_the_mean_size": 7.3, "mean_absolute_difference_in_changes_between_members_as_percent_of_their_mean_size": 17.1}}}]}